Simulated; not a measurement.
{"formula": "SmMgPd", "space_group": "P-62m", "property": "phonon-limited electrical resistivity", "method": {"name": "Harmonic phonons and their coupling to the electrons by linear response in r²SCAN, without spin–orbit coupling, and then the Boltzmann equation, whose result our own script scales to the converged plasma energy", "program": "our DFT code", "known_error": "In our tests it gave 0.35 to 1.6 times the measured resistivities of 37 compounds, and typically 0.85 times, but no crystal in those tests has 4f moments."}, "notes": ["The mesh of phonons stands for a supercell 12 Å wide. The electrons' smearing of 0.4 eV, with which the phonons were calculated, can hide a weak charge-density wave. For the sums over the Fermi surface, the phonons and their coupling were interpolated onto a much denser mesh.", "The resistivity that is given without an axis is the inverse of the conductivity's mean over directions, the mean free path is a mean too, and the plasma energy a root mean square.", "Spin fluctuations are left out, and if they are strong here they would add to the resistivity. The 4f moments of Sm, which would scatter the carriers too, are left out.", "In our tests on 20 superconductors, λ in r²SCAN was typically 1.5 times the value inferred from experiment.", "The remaining notes are on the crystal's structure and ground state.", "Sm is calculated as trivalent, with its 4f electrons held in the core, so their moment and levels are left out. Its PAW file is pslibrary's, regenerated with an added f projector that was set by agreement with VASP."], "structure": {"cell": {"a": 7.595, "c": 4.025}, "sites": [["Sm", "3f", 0.4153, 0, 0], ["Mg", "3g", 0.7604, 0, 0.5], ["Pd", "1a", 0, 0, 0], ["Pd", "2d", "1/3", "2/3", 0.5]], "relaxed_in": "r²SCAN", "starting_structure": "a calculated one from the Materials Project"}, "values": {"resistivity_300K_microohm_cm": 62, "resistivity_by_axis_300K_microohm_cm": {"a": 75, "c": 45}, "resistivity_rise_300K_percent_per_K": 0.35, "resistivity_77K_microohm_cm": 13, "resistivity_of_8nm_wire_along_best_of_three_axes_300K_microohm_cm": 53, "current_weighted_mean_free_path_300K_nm": 3.5, "drude_lifetime_300K_fs": 7.3, "electronic_thermal_conductivity_by_wiedemann_franz_300K_W_per_m_K": 12, "plasma_energy_eV": 3.3, "plasma_energy_by_axis_eV": {"a": 3.0, "c": 3.9}, "root_mean_square_fermi_speed_1e6_m_per_s": 0.34, "states_of_both_spins_at_fermi_level_per_eV_per_atom": 0.78, "electron_phonon_coupling_lambda": 0.56, "transport_electron_phonon_coupling": 0.56, "phonon_energy_below_which_half_of_the_transport_coupling_lies_meV": 9.9, "phonon_energy_below_which_half_of_the_resistivity_at_77K_lies_meV": 9.4}, "ground_state": {"method": "r²SCAN", "program": "our DFT code", "energy_above_hull_meV_per_atom": 0, "magnetic_order_without_4f_moments": "none"}, "notes_on_the_results": {"notes": ["In μΩ cm, the resistivity is 1207 times the transport coupling, λ_tr, over the square of the plasma energy in eV, times 0.98 for how fully 300 K excites the phonons, and times 1.01 for the rest: the current favours the states that scatter least, and the bands change within kT of the Fermi level. The rise with temperature and the value at 77 K are by Ziman's formula, which at 77 K lay 10 to 80% above the full Boltzmann equation in our tests.", "The wire is a square one along c, the best of three directions at right angles, whose walls scatter every electron diffusely. Wires in other directions may differ: in our two tests on cubic metals, they gave up to 7% more in NiAl, and about twice as much in ReO₃.", "The mean free path isn't scaled to the converged plasma energy, and its convergence with the mesh for the Fermi surface wasn't checked. With an eighth of the points on the mesh for the Fermi surface, the resistivity comes out within 1%, and the wire's differs by under 1%. The density of states on the mesh for the Fermi surface is 3% below the converged one, so λ is probably about as much too low. The figure that is given for the states at the Fermi level is the converged one, and not the mesh's. The phonons' own mesh wasn't refined. At q = (0, 0, 0.5) and q = (0.5, 0, 0.5) in the reciprocal axes of the cell that is given, where a distortion would double the primitive cell, the phonons are merely interpolated, so an instability there could be missed."]}, "run_times": {"this_property": ["Our DFT code, r²SCAN single point, 2 runs (9 atoms): 8 s (54 k-points) and 26 s (588 k-points) on 4 vCPUs (Intel Xeon).", "Our DFT code, r²SCAN relaxation (9 atoms, 225 k-points, 2 steps): 14 s on 4 vCPUs (Intel Xeon).", "Our DFT code, r²SCAN DFPT electron–phonon coupling with its ground state, Boltzmann resistivity and Eliashberg equations (9 atoms, 324 k-points, 12-point q-mesh, 6,144-point fine k- and q-mesh): 7.3 min on 60 vCPUs (Intel Xeon).", "Together these used 7.4 vCPU-hours."]}}